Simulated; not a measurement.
{"property": "XPS core-level shifts at a defect", "host": "monoclinic HfO₂", "formula": "HfO2", "space_group": "P2_1/c", "defect": "Sr on a site of Hf next to Ti on a site of Hf", "symbol": "Sr_Hf–Ti_Hf(-2)", "charge": -2, "series": ["Core-level shifts of Sr in monoclinic HfO₂", "Core-level shifts of Ti in monoclinic HfO₂", "Core-level shifts of the host's atoms around a guest on a site of Hf next to Ti on a site of Hf in monoclinic HfO₂"], "method": "Every value is calculated by DFT, and not measured, in the plane-wave PAW program VASP 6.6.1. The cell has 144 sites, on a lattice from r²SCAN in our DFT code, with one mean-value k-point, a cutoff of 410 eV and the PAW files Hf_sv_GW, O, Sr_sv and Ti_sv. The start is the lowest state of this charge in an earlier search of many sites, shapes and spins, in r²SCAN and HSE06. Its relaxation is in the meta-GGA r²SCAN, as a closed shell. That state's bonds, charges and core levels are used to choose at most three atoms, within 5.5 Å of the defect. On that structure, r²SCAN, the screened hybrid HSE06 and the GGA PBEsol give each one's binding energy as the difference of two total energies (ΔSCF), without and with a whole core hole. Its electron leaves the cell, the valence electrons relax, and the atoms and the other core electrons are held. The hole has no spin, and there is no spin–orbit coupling. Such an energy holds a constant of the PAW file, so only its shift is given, from a reference in the same supercell. Our own code aligns each cell with the perfect one by its far atoms' core levels, and takes out the potential of a charged defect's images, as Kumagai and Oba's point charges (Phys. Rev. B 89, 195205) in the crystal's calculated static permittivity. Bader charges are from critic2, with the smooth valence density summed in the whole density's basins, so they can differ from all-electron ones. The warm-ups start from neutral atoms' density, which in a charged cell draws a harmless warning from VASP's mixer (BRMIX).", "definitions": "A positive shift is to a higher binding energy. It's that between two peaks of one sample, with one Fermi level, in the limit of few defects. A defect that moves the Fermi level also moves all the peaks together, which isn't counted. A charged defect's own potential is counted, with no screening by free carriers or by a nearby defect of the other sign. The initial-state part is from the Kohn–Sham core level in the ground state, and the screening part is the rest, which is negative where the electrons screen the hole better than at the reference. The final state is the one that an SCF with a closed shell reached, and there are no satellites, widths or intensities. Few atoms lie beside a dilute defect, so a shift doesn't show that its peak could be seen. A small v is a vacancy.", "lab_check": "This method missed its lab check, whose mark was a mean miss of 25%. On 36 shifts of a host's atom with one or two known bonds changed, r²SCAN's mean miss was 0.63 eV, or 56% of the measured shifts' mean size (59% in HSE06 and 52% in PBEsol). Of the 34 that were measured at 0.3 eV or more, it gave 33 the right sign and 1 almost no shift, but it gave the smaller shift of Si–H in silicon the wrong sign. All are lines of O, C, Si, Ge or As, so no metal's line was checked, and none was measured at a lone defect in a bulk crystal. They are of the same bond at a surface, at an interface or in a film, where its strain, screening and charge differ. Our shift was too large in 13 of the 14 where our defect was charged (mostly O–H), and too small in 15 of the 22 where it was neutral. On 6 shifts between two forms of a guest, mostly in heavily doped or implanted samples, r²SCAN's mean miss was 2.55 eV (89%), with every sign right. Most of that miss is from two shifts in SiO₂ between forms of opposite charge, which it made about 2.5 times too large.", "known_error": "In our tests in r²SCAN, a cell about twice as large moved 35 shifts at 16 charged defects by a mean 0.02 eV (1.5% of their mean size) and at most 0.08, and 12 shifts at 6 neutral ones by a mean 0.04 eV (6%) and at most 0.15, at a deep defect in silicon. A cutoff of 600 eV with harder PAW files for the light elements moved 20 shifts by a mean 0.01 eV (0.7%). Like atoms' core levels in the perfect cells differ by up to 0.04 eV, and mostly by under 0.01, so a shift of under 0.1 eV means little. Searching 61 defects again, with three times the random moves, found a lower state at 7 of their 183 stable charges (4%).", "lines": [{"line": "Sr 3d", "atom": "Sr1", "which": "the defect's own Sr", "neighbours_in_r²SCAN": "7 O at 2.28 to 2.50 Å", "Bader_charge_in_r²SCAN_e": 1.58, "against": "the line of Sr_Hf(-2) in the same crystal", "shift_eV": {"r²SCAN": 0.33, "HSE06": 0.34, "PBEsol": 0.32}, "agreement_between_methods": "The three methods agree on the sign. They span 0.02 eV, or 6% of their mean size.", "parts_in_r²SCAN_eV": {"initial_state": 0.33, "screening": 0.0}, "alignment_and_images_included_in_r²SCAN_eV": -0.01, "reference_sites_in_r²SCAN": [{"neighbours": "7 O at 2.27 to 2.46 Å", "Bader_charge_e": 1.57}]}, {"line": "Ti 2p", "atom": "Ti2", "which": "the defect's own Ti", "neighbours_in_r²SCAN": "6 O at 1.77 to 2.19 Å", "Bader_charge_in_r²SCAN_e": 2.3, "against": "the line of Ti_Hf(0) in the same crystal", "shift_eV": {"r²SCAN": -0.62, "HSE06": -0.65, "PBEsol": -0.6}, "agreement_between_methods": "The three methods agree on the sign. They span 0.05 eV, or 8% of their mean size.", "parts_in_r²SCAN_eV": {"initial_state": -0.87, "screening": 0.25}, "alignment_and_images_included_in_r²SCAN_eV": -0.39, "reference_sites_in_r²SCAN": [{"neighbours": "7 O at 1.89 to 2.31 Å", "Bader_charge_e": 2.32}]}, {"line": "O 1s", "atom": "O3", "which": "the O whose bonds the defect changes most, or one of several such, which is on or near a site of its own, 1.8 Å from the nearest part of the defect", "neighbours_in_r²SCAN": "1 Ti at 1.77 Å, 1 Hf at 2.12 Å and 1 Sr at 2.36 Å", "Bader_charge_in_r²SCAN_e": -1.18, "against": "the line of O on the same kind of site in the perfect crystal", "shift_eV": {"r²SCAN": -0.5, "HSE06": -0.5, "PBEsol": -0.5}, "shift_from_the_mean_line_of_all_its_sites_eV": {"r²SCAN": -0.75, "HSE06": -0.76, "PBEsol": -0.74}, "agreement_between_methods": "The three methods agree on the sign. They span 0.00 eV, or 0% of their mean size.", "parts_in_r²SCAN_eV": {"initial_state": -0.2, "screening": -0.3}, "alignment_and_images_included_in_r²SCAN_eV": -0.43, "reference_sites_in_r²SCAN": [{"share": 0.5, "neighbours": "4 Hf at 2.14 to 2.25 Å", "Bader_charge_e": -1.35, "shift_from_the_mean_eV": 0.24}, {"is_this_atom's": true, "share": 0.5, "neighbours": "3 Hf at 2.04 to 2.14 Å", "Bader_charge_e": -1.29, "shift_from_the_mean_eV": -0.24}]}], "structure_in_r²SCAN": {"shape": "One Sr lies on a 7-fold site of Hf, with 7 O at 2.28 to 2.50 Å. One Ti lies on a 7-fold site of Hf, with 6 O at 1.77 to 2.19 Å. Those two atoms are 3.75 Å apart.", "largest_force_eV_per_Å": 0.03, "triplet_above_the_closed_shell_at_this_structure_and_k_point_eV": 3.89, "nearest_and_most_shifted_atoms": {"columns": "atom, x, y and z (Å from the defect's middle), Bader charge (e), and initial-state shift (eV; Hf 4f, O 1s, Sr 3d and Ti 2p) from its own site in the perfect crystal, or for one of the defect's own atoms from its reference", "rows": ["Sr1 -1.349 1.278 0.252 +1.58 +0.33", "Ti2 1.350 -1.278 -0.252 +2.30 -0.87", "O3 0.629 0.057 0.667 -1.18 -0.20", "O4 -0.245 -2.295 -0.457 -1.25 +0.02", "O5 0.669 -0.548 -2.010 -1.27 -0.09", "O6 2.085 -2.534 1.213 -1.34 -0.31", "O7 2.956 -0.124 -1.067 -1.35 -0.37", "O8 2.525 -2.756 -1.357 -1.34 -0.32", "O9 -0.247 3.137 -0.467 -1.28 -1.06", "O10 -2.235 -0.238 -1.275 -1.34 -0.76", "O11 -0.597 2.084 2.373 -1.30 -0.89", "O12 -2.685 -0.281 1.562 -1.34 -0.65", "O13 -3.133 2.598 1.386 -1.35 -0.81", "O14 -2.672 2.535 -1.452 -1.35 -0.77", "O15 2.839 0.025 1.716 -1.31 -1.10", "Hf16 -1.062 -1.625 -2.342 +2.64 -0.38", "Hf17 1.457 4.025 -0.156 +2.62 -0.57"]}, "references": {"Sr_Hf(-2)": "One Sr lies on a 7-fold site of Hf, with 7 O at 2.27 to 2.46 Å.", "Ti_Hf(0)": "One Ti lies on a 7-fold site of Hf, with 7 O at 1.89 to 2.31 Å."}, "primitive_cell_Å": ["5.1136 0.0000 -0.0068", "0.0000 5.1816 0.0000", "-0.8647 0.0000 5.2237"], "supercell_matrix": [[-1, 2, -1], [1, 2, 1], [2, -1, -1]], "nearest_image_Å": 12.4}, "run_times": ["r²SCAN relaxation in VASP, with core levels and a triplet's single point, 3 runs (144 atoms): 769 to 1,561 s each on 16 vCPUs (AMD EPYC).", "r²SCAN relaxation of the perfect cell in VASP, with core levels and Bader charges (144 atoms): 341 s on 16 vCPUs (AMD EPYC).", "r²SCAN single point in VASP, and its Bader charges in critic2, 4 runs (144 atoms): 246 to 400 s each on 16 vCPUs (AMD EPYC).", "r²SCAN single points without a core hole and with each, in VASP, from a semilocal warm-up, 4 runs (144 atoms): 468 to 2,157 s each on 16 vCPUs (AMD EPYC, Intel Xeon).", "HSE06 single point without a core hole, in VASP, from a semilocal warm-up, 4 runs (144 atoms): 1,096 to 2,131 s each on 16 vCPUs (AMD EPYC, Intel Xeon).", "HSE06 single point with a core hole, in VASP, from a semilocal warm-up, 7 runs (144 atoms): 1,254 to 13,012 s each on 16 vCPUs (AMD EPYC, Intel Xeon).", "PBEsol single points without a core hole and with each, in VASP, from a semilocal warm-up, 4 runs (144 atoms): 265 to 947 s each on 16 vCPUs (AMD EPYC, Intel Xeon).", "PBEsol single point without a core hole, in VASP, from a semilocal warm-up (144 atoms): 222 s on 16 vCPUs (AMD EPYC)."]}